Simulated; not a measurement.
{"formula": "LaCuS2", "space_group": "P2_1/c", "property": "point defect", "of": {"defect": "Cu vacancy"}, "method": {"name": "r²SCAN supercell at one k-point, searched from several starting structures in PBEsol, corrected for its size, and set against HSE06's band edges", "program": "VASP 6.6.1, with our DFT code for the band edges and the permittivity, and pydefect 0.10.1 for the correction", "known_error": "This sort of defect wasn't checked systematically, but donors' levels deeper than 0.1 eV were 0.4 eV from measured ones on average, and anion vacancies' 0.6 eV; formation energies were 0.5 eV off for Schottky and Frenkel pairs, nearly all in halides, and a like calculation of neutral oxygen vacancies was 0.8 eV off."}, "notes": ["Charges from +1 to −1 were calculated, in a supercell of 48 atoms whose images lie 9.9 Å apart. There, at one mean-value k-point, away from Γ, VASP relaxed six defect structures with PBEsol, and then, with r²SCAN, the best at each charge that the defect held. A relaxation stops, often at its first step in the second functional, once it is predicted to gain under 4 meV more in the first or 8 meV in the second, and that gain is counted. One that runs out of steps may have up to 50 meV left. The size correction (after Kumagai and Oba) uses a static permittivity of 16.2 to 20.0 by axis.", "The remaining notes are on the crystal's structure and ground state.", "A real form can lie above another if it is made at high pressure or temperature. DFT can also misrank two forms, as r²SCAN puts rutile above anatase, and hcp Co above bcc.", "r²SCAN puts Cu's and Ag's filled d levels too high, so such a compound's gap is typically 0.6 to 1.1 eV too narrow, and can close."], "caution": "Some of these results are doubtful; see the notes after them.", "values": {"host_band_gap_eV": 2.19, "stable_charges": [0, -1], "further_charges_may_be_stable": true, "transition_levels": [{"charges": "0/-1", "above_valence_band_eV": null, "below_conduction_band_eV": null}], "formation_energy_with_fermi_level_at_valence_band_top_eV": {"0": null, "-1": 0.83}, "formation_energy_with_fermi_level_in_mid_gap_eV": -0.27, "growth_for_these_energies": {"favours_the_defect": "most", "chemical_potentials_from_elements_at_0_K_eV": {"Cu": -0.28}, "in_equilibrium_with": ["solid La₂CuS₄ from the Materials Project"]}, "opposite_growth": {"chemical_potentials_from_elements_at_0_K_eV": {"Cu": 0.0}, "in_equilibrium_with": ["elemental Cu"], "adds_to_formation_energy_eV": 0.28}}, "structure": {"cell": {"a": 6.618, "b": 7.311, "c": 6.929, "beta": 98.05}, "sites": [["La", "4e", 0.1898, 0.0534, 0.301], ["Cu", "4e", 0.4258, 0.6608, 0.4496], ["S", "4e", 0.092, 0.7261, 0.4984], ["S", "4e", 0.4156, 0.1173, 0.725]], "relaxed_in": "r²SCAN", "starting_structure": "a measured one from the Crystallography Open Database"}, "ground_state": {"method": "r²SCAN", "program": "our DFT code", "energy_above_hull_meV_per_atom": 12, "magnetic_order": "none"}, "notes_on_the_results": {"notes": ["Aligned by the mean electrostatic potential, HSE06's valence-band top lies 0.55 eV below r²SCAN's, and its conduction-band bottom 0.10 eV above r²SCAN's, whose gap is 1.55 eV with the supercell's settings. Unless it is said below, a deep level stays put while those edges move, so its depth changes by that edge's shift.", "The level (0/−1) isn't settled: at a charge of 0, the search for a trapped hole found only one that has at most a quarter of its orbital on any one atom, and whose depth this method can't give. It isn't known whether the defect can turn positive.", "At a charge of −1, its 4 nearest S (at first 2.33 to 2.56 Å away) move about 0.1 Å outwards, and its nearest Cu (at first 2.61 Å away) moves by under 0.05 Å on average.", "Much of the conduction-band bottom lies on La, whose 4f levels r²SCAN misplaces, so the defect's levels are less sure than usual.", "These further numbers aren't settled. At a charge of 0 the search for a trapped hole found one that is bound by 0.01 eV, but only 24% of it lies on its leading atom. The distortion that traps the hole costs 0.38 eV, so that its light would peak at 1.81 eV.", "These numbers aren't settled, and are only for information. With the Fermi level at the valence-band top, the formation energy came out at 0.80 eV or less at a charge of 0. A bound isn't a run's energy, but that of the next charge with a weakly bound carrier added.", "With the Fermi level less than 1.37 eV below the conduction-band bottom its energy is below zero, so it would form until it had pushed the Fermi level back.", "The remaining notes are on the crystal's structure and ground state.", "The crystal lies 12 meV per atom above another structure of this formula, one from our own calculations in space group Pnma."]}, "run_times": {"this_property": ["Our DFT code, r²SCAN single point (16 atoms, 36 k-points): 17 s on 4 vCPUs (AMD EPYC).", "Our DFT code, HSE06 single point (16 atoms, 36 k-points): 2.6 min on 16 vCPUs (AMD EPYC).", "Our DFT code, r²SCAN single point with band energies (16 atoms, 60 k-points, bands at 4 k-points): 18 s on 4 vCPUs (AMD EPYC).", "Our DFT code, r²SCAN DFPT Γ-point phonons, permittivity and Born charges with their ground state (16 atoms, 48 k-points, 5×5×5 k-mesh for the density and further k-points of its own for the field's response): 2.1 min on 16 vCPUs (AMD EPYC).", "pydefect, finite-size charge corrections, 9 runs: 2 to 3 s each on 4 vCPUs, summing to 19 s.", "Its runs, timed or not, include those on the perfect crystal, and any on an element, but not those behind its hull of competing phases."]}}